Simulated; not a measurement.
{"formula": "Y6Rh2N", "space_group": "P2_1/c", "property": "electric field gradients and quadrupole couplings", "method": {"name": "r²SCAN", "program": "dft", "known_error": "In our tests on 74 crystals, 83 quadrupole couplings of various elements lay typically 10% from the measured ones, and within 25% four times in five, though small ones can be far off."}, "notes": ["The gradients are for atoms at rest. Vzz is the tensor's principal value of largest size. A coupling is the size of eQVzz/h, for the isotope's tabulated quadrupole moment Q (Stone, IAEA, INDC(NDS)-0833, 2021). A site's number counts its element's sites in the structure's order."], "caution": "Some of these results are doubtful; see the notes after them.", "structure": {"cell": {"a": 6.494, "b": 6.993, "c": 11.329, "beta": 124.14}, "sites": [["Y", "4e", 0.1305, 0.042, 0.2428], ["Y", "4e", 0.2359, 0.6946, 0.0606], ["Y", "4e", 0.3638, 0.1752, 0.0569], ["Rh", "4e", 0.2852, 0.0891, 0.7542], ["N", "2a", 0, 0, 0]], "relaxed_in": "r²SCAN", "starting_structure": "a calculated one from the Alexandria database"}, "values": {"sites": {"Y1": {"Vzz_1e21_V_per_m2": 6.2, "asymmetry": 0.97}, "Y2": {"Vzz_1e21_V_per_m2": 8.58, "asymmetry": 0.35}, "Y3": {"Vzz_1e21_V_per_m2": 8.08, "asymmetry": 0.43}, "Rh": {"Vzz_1e21_V_per_m2": 9.31, "asymmetry": 0.25}, "N": {"Vzz_1e21_V_per_m2": 0.88, "asymmetry": 0.85, "Vzz_axis": "towards a neighbouring Y", "isotope": "14N", "quadrupole_coupling_size_MHz": 0.435, "highest_NQR_line_MHz": 0.418}}}, "ground_state": {"method": "r²SCAN", "program": "dft", "energy_above_hull_meV_per_atom": 34, "magnetic_order": "none"}, "notes_on_the_results": {"notes": ["By Löwdin's projections, N's p orbital along the axis of Vzz holds 1.42 electrons, and the two across it 1.43 each on average. These counts move charge from anions to cations, so they compare only between sites with like neighbours, and to about 0.03 electron. In our tests an imbalance of under 0.2 electron followed the gradient poorly.", "At Y1, Y2, Y3 and Rh, a coarser mesh of k-points may change the gradient by up to a quarter, or by 0.04 × 10²¹ V/m² where it is small.", "Where the asymmetry is near 1, Vzz's sign and axis say little."]}, "run_times": {"this_property": ["r²SCAN single point with electric field gradients, 2 runs (18 atoms): 18 s (240 k-points) and 32 s (480 k-points) on 16 vCPUs (AMD EPYC).", "r²SCAN single point (18 atoms, 240 k-points): 32 s on 16 vCPUs (AMD EPYC).", "Together these used 22 vCPU-minutes."]}}